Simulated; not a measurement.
{"formula": "Na2S", "space_group": "Fm-3m", "property": "relaxed structure and ground state", "method": {"name": "B3LYP", "program": "dft", "in_general": "The crystal is relaxed with density functional theory in a plane-wave PAW code, using B3LYP, a hybrid functional that was fitted to molecules, with a fifth of exact exchange, with spin. DFT starts from a learned potential's guess (PET-MAD or PET-OMat) where that lies near the starting structure, and from the starting structure too where the guess goes far. A few collinear magnetic orders are tried wherever a moment survives, and the relaxation keeps the starting symmetry unless such an order lowers it. All this is at 0 K, for perfectly ordered crystals, without zero-point energy, spin–orbit coupling, a Hubbard U or long-range dispersion forces. Here r²SCAN relaxes each crystal first and searches its magnetic orders. B3LYP then relaxes it again on a coarser k-mesh, and its energy is corrected to the usual mesh by the change that r²SCAN shows between the two. In HSE06, where we tested it, that leaves an error of about 2 meV per atom in an insulator, and up to 20 in a metal. Where both functionals give a crystal no moments and a gap of over 0.15 eV, and r²SCAN shows that the coarser mesh displaces its structure, that is corrected in the same way."}, "structure": {"cell": {"a": 6.558}, "sites": [["Na", "8c", 0.25, 0.25, 0.25], ["S", "4a", 0, 0, 0]], "relaxed_in": "B3LYP", "starting_structure": "a measured one from the Crystallography Open Database", "before_relaxation": {"space_group": "Fm-3m", "cell": {"a": 6.547}, "sites": [["Na", "8c", 0.25, 0.25, 0.25], ["S", "4a", 0, 0, 0]]}}, "values": {"volume_Å3_per_atom": 23.5, "density_g_per_cm3": 1.84, "formation_energy_eV_per_atom": -1.316, "band_gap_eV": 3.87, "least_direct_gap_eV": 3.87, "magnetic_order": "none"}, "measured": ["Measured at an unlisted temperature: a = 6.547 Å (Bonneau et al., Inorganic Chemistry 31, 2127, 1992; COD 4344366). The relaxed volume is 0.5% larger."], "notes_on_the_results": {"notes": ["Relaxed Na₂S: space group Fm-3m, 3 atoms in the primitive cell, 23.50 Å³ per atom, 1.84 g/cm³", "Neighbours: Na has 4 S at 2.84 Å [NaS₄ tetrahedron]. S has 8 Na at 2.84 Å [SNa₈ cube]. The shortest Na–Na distance is 3.28 Å.", "Formation energy: −1.316 eV per atom, from bcc Na (space group Im-3m) and orthorhombic S₈ (space group Fddd).", "Magnetism: no moments.", "r²SCAN had relaxed the crystal to 22.99 Å³ per atom.", "Band gap (B3LYP): 3.87 eV, direct, at Γ. On this structure r²SCAN's gap is 3.01 eV, and direct."]}, "run_times": {"this_calculation": ["r²SCAN single point, 4 runs (3 atoms): from 2 s (4×4×4 k-mesh) to 3 s (8×8×8 k-mesh) on 4 vCPUs (AMD EPYC), summing to 11 s.", "r²SCAN relaxation (3 atoms, 5×5×5 k-mesh, 3 steps): 3 s on 4 vCPUs (AMD EPYC).", "B3LYP relaxation (3 atoms, 4×4×4 k-mesh, 4 steps): 10 s on 16 vCPUs (Intel Xeon).", "r²SCAN single point with band energies, 2 runs (3 atoms, 5×5×5 k-mesh): 3 s (bands at 47 k-points) and 3 s (bands at 9 k-points) on 4 vCPUs (AMD EPYC).", "B3LYP single point with band energies (3 atoms, 4×4×4 k-mesh, bands at 1 k-point): 4 s on 16 vCPUs (AMD EPYC).", "Together these used 5.1 vCPU-minutes."]}}